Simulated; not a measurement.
{"formula": "Y2Ge3", "space_group": "Immm", "property": "electron–phonon coupling and superconductivity", "method": {"name": "An attempt at harmonic phonons and their coupling to the electrons by linear response in r²SCAN, without spin–orbit coupling", "program": "dft", "known_error": "In our tests, several metals that have been made had an imaginary phonon in PBEsol, and of the 48 that didn't, three had one in r²SCAN."}, "structure": {"cell": {"a": 4.062, "b": 6.418, "c": 8.362}, "sites": [["Y", "4i", 0, 0, 0.2732], ["Ge", "2b", 0, 0.5, 0.5], ["Ge", "4g", 0, 0.3022, 0]], "relaxed_in": "r²SCAN", "starting_structure": "a calculated one from the Alexandria database"}, "values": {"electron_phonon_coupling_lambda": null, "superconducting_temperature_K": null}, "ground_state": {"method": "r²SCAN", "program": "dft", "energy_above_hull_meV_per_atom": 25, "magnetic_order": "none"}, "notes_on_the_results": {"notes": ["No value is given. In r²SCAN it has an imaginary harmonic phonon, of 4.7i meV at q = (0.5, 0.5, 0) in the reciprocal axes of the cell that is given. The crystal may distort, or be held by its atoms' own motion, or the functional may be wrong. A mode this small can also come from too few k-points. In that phonon, Ge has 99% of the atoms' mean square displacement. That displacement is 92% along b. Of the mean square motion between Ge and its nearest neighbours (Y and Ge), 16% is along the bonds and the rest across them.", "The remaining notes are on the crystal's structure and ground state.", "The crystal lies 25 meV per atom above another structure of this formula, one from our own calculations in space group Fmmm."]}, "run_times": {"this_property": ["r²SCAN single point, 2 runs (5 atoms): 4 s (96 k-points) and 17 s (768 k-points) on 4 vCPUs.", "r²SCAN relaxation (5 atoms, 360 k-points, 4 steps): 20 s on 4 vCPUs (Intel Xeon).", "r²SCAN DFPT electron–phonon coupling with its ground state, Boltzmann resistivity and Eliashberg equations, stopped early after an imaginary phonon (5 atoms, 432 k-points, 16-point q-mesh): 67 s on 60 vCPUs (AMD EPYC).", "Together these used 70 vCPU-minutes."]}}